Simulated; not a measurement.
{"formula": "LaP6N12H4", "space_group": "Aem2", "property": "refractive index and optical absorption", "method": {"name": "r²SCAN by independent particles, moved to HSE06's gap, without excitons, local fields, phonons or spin–orbit coupling", "program": "dft", "known_error": "We have no test on magnets, and in our tests on 54 other crystals with direct gaps over 1.2 eV, it missed the refractive index measured below the gap by 3% on average."}, "notes": ["In a magnet one shift for all transitions is crude, and those within an ion's own shell, which colour many such crystals, are missing. r²SCAN misplaces the f levels of La, so the transitions from or to them are unreliable.", "The onsets share the error of HSE06's gap. We have no test on such magnets, and in our tests on 44 magnetic insulators of 3d metals HSE06 missed the measured gap by 0.7 eV on average.", "Coordinates of k are in the reciprocal axes of the conventional cell.", "The remaining notes are on the crystal's structure and ground state.", "r²SCAN can choose the wrong magnetic order, or give one to a crystal that really has none."], "caution": "The crystal's structure or ground state is in some doubt; see the notes after the results.", "values": {"refractive_index_at_long_wavelengths": 2.19, "electronic_permittivity": 4.81, "refractive_index_at_589_nm": 2.07, "refractive_index_at_589_nm_by_polarisation": {"along a": 2.15, "along b": 1.9, "along c": 2.14}, "birefringence_at_long_wavelengths": 0.134, "birefringence_at_589_nm": 0.254, "abbe_number": null, "onset_of_direct_absorption_at_1_per_μm_eV": 1.39, "onset_above_band_gap_eV": 0.33, "onset_of_direct_absorption_at_10_per_μm_eV": 1.91, "direct_absorption_at_589_nm_per_μm": 5.7, "efficiency_of_an_ideal_solar_cell_0.5_μm_thick_by_direct_absorption_percent": 23.3}, "structure": {"cell": {"a": 8.642, "b": 23.431, "c": 4.882}, "sites": [["La", "4c", 0.2158, 0.25, 0], ["P", "8d", 0.0885, 0.1447, 0.4269], ["P", "8d", 0.2725, 0.0351, 0.3908], ["P", "8d", 0.4142, 0.1535, 0.4394], ["N", "8d", 0.0613, 0.1582, 0.1065], ["N", "8d", 0.1148, 0.0728, 0.4666], ["N", "8d", 0.2446, 0.1764, 0.5259], ["N", "8d", 0.283, 0.0215, 0.069], ["N", "8d", 0.4093, 0.0817, 0.4698], ["N", "8d", 0.446, 0.1746, 0.1296], ["H", "8d", 0.0138, 0.0528, 0.4177], ["H", "8d", 0.4823, 0.0637, 0.9753]], "relaxed_in": "r²SCAN", "starting_structure": "a guess, made by putting other elements into another crystal's structure, and relaxing or resizing it with learned potentials"}, "ground_state": {"method": "r²SCAN", "program": "dft", "energy_above_hull_meV_per_atom": 48, "magnetic_order": "ferromagnetic", "kind_of_order_is_decided_in_this_method": false}, "notes_on_the_results": {"notes": ["Every transition is moved up by 0.46 eV, which makes the least direct gap 1.39 eV, as in HSE06. The band gap in HSE06 is 1.06 eV, and without a phonon or the flip of a spin nothing is absorbed between the two.", "The transition across r²SCAN's least direct gap, at the zone-boundary point k = (0.5, 0, 0), is weak: its Kane energy 2|p|²/m is 0.33 eV, as a mean over polarisations (0.25 along a, 0.00 along b and 0.72 along c). That is summed over the 2 transitions within about 0.03 eV of the lowest. No transition at that point up to 3.0 eV higher has a mean Kane energy of 1 eV.", "Up to 8 eV, the mean ε₂, smoothed by 0.1 eV, has peaks of 2.0 at 1.6 eV and 1.9 at 2.4 eV.", "Light of 589 nm lies above the direct gap, so the index there is the real part of a complex one, which we haven't tested and which can change fast with the wavelength. The mean index doesn't rise from 656 nm to 486, where it is 2.18 and 1.98, so it has no Abbe number.", "Sunlight (AM1.5G) offers 45.2 mA/cm² above the band gap of 1.06 eV, of which a film 500 nm thick on a mirror, with no reflection at its front, absorbs 33.2 by direct transitions. With only the radiative loss of a perfect absorber with that gap, a film's efficiency would be 23.3%.", "The remaining notes are on the crystal's structure and ground state.", "The crystal's relaxation began in space group Fmm2 with 23 atoms in the primitive cell, and didn't keep that symmetry.", "The magnetic order is undecided, since the lowest states are too close to rank with confidence.", "The gap depends on the order: in r²SCAN and on the same k-points, another state, with opposed spins and no net moment, has a gap that is 0.07 eV wider.", "Where a spin is spread over several atoms, as here, the gap in r²SCAN was typically about half of HSE06's in our tests."]}, "run_times": {"this_property": ["HSE06 single point with band energies (46 atoms, 36 k-points, bands at 6 k-points, spin-polarised): 2.0 min on 32 vCPUs (AMD EPYC).", "r²SCAN single point with independent-particle optics (46 atoms, 135 k-points, 247 bands, k·p interpolation between the k-points, spin-polarised): 3.8 min on 16 vCPUs (Intel Xeon).", "r²SCAN single point with independent-particle optics (46 atoms, 135 k-points, 1 k-point for the optics, 80 empty bands, spin-polarised): 3.0 min on 16 vCPUs (Intel Xeon).", "Together these used 2.9 vCPU-hours."]}}